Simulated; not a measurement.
{"formula": "BiOCl", "space_group": "P4/nmm", "property": "the gap, split-off energies, and Rashba and valley splittings of an insulator", "method": {"name": "a study of the band edges with spin–orbit coupling, starting from the crystal as relaxed in r²SCAN+rVV10", "program": "dft", "settings": {"functional": "r2SCAN"}, "run_in": "r²SCAN with spin–orbit coupling", "as_run": ["The DFT code calculated the crystal again in r²SCAN with spin–orbit coupling, self-consistently and with no atom moved."], "in_general": "The DFT code finds the band edges self-consistently with spin–orbit coupling, on the ground state's structure. A Rashba or other linear coefficient is half the slope at which the spins' branches part, from where time reversal joins them. In r²SCAN, split-off energies lie typically 5% under the measurements in Carrier and Wei (arXiv:cond-mat/0403409). One giant Rashba splitting matches Sakano's photoemission (arXiv:1205.3005). The gaps are too narrow. The DFT code gives the levels and spins. Our own scripts take their differences and slopes, and take the crystal field out of a split-off energy by Hopfield's model."}, "notes": ["The DFT code calculated the crystal again in r²SCAN with spin–orbit coupling, self-consistently and with no atom moved.", "The crystal has an inversion, which with time reversal keeps every level twofold, so no band's spins are split."], "values": {"band_gap_with_spin–orbit_coupling_in_r²SCAN_in_eV": 2.68, "split-off_energy_of_the_valence_edge_in_r²SCAN_in_eV": null, "spin_splitting_at_the_valence_edge_in_r²SCAN_in_meV": 0, "linear_coefficient_of_the_valence_edge's_spin_splitting_in_r²SCAN_in_eV_Å": 0, "share_of_Rashba's_pattern_in_the_valence_edge's_spins_in_r²SCAN_in_%": 0, "share_of_the_valence_edge's_spins_on_one_axis_in_r²SCAN_in_%": null, "overall_share_of_the_valence_edge's_spins_on_one_axis_in_r²SCAN_in_%": null, "split-off_energy_of_the_conduction_edge_in_r²SCAN_in_eV": null, "spin_splitting_at_the_conduction_edge_in_r²SCAN_in_meV": 0, "linear_coefficient_of_the_conduction_edge's_spin_splitting_in_r²SCAN_in_eV_Å": 0, "share_of_Rashba's_pattern_in_the_conduction_edge's_spins_in_r²SCAN_in_%": 0, "share_of_the_conduction_edge's_spins_on_one_axis_in_r²SCAN_in_%": null, "overall_share_of_the_conduction_edge's_spins_on_one_axis_in_r²SCAN_in_%": null, "valley_splitting_of_the_valence_edge_in_r²SCAN_in_meV": 0}, "structure": {"origin_choice": 2, "cell": {"a": 3.887, "c": 7.377}, "sites": [["Bi", "2c", 0.25, 0.25, 0.17], ["O", "2a", 0.75, 0.25, 0], ["Cl", "2c", 0.25, 0.25, 0.6492]], "relaxed_in": "r²SCAN+rVV10", "starting_structure": "a measured one from the Crystallography Open Database"}, "notes_on_the_results": {"notes": ["Band gap with the coupling: 2.68 eV, indirect, from a point near k = (0.41, 0, 0.5) to Z, against 3.02 eV without it. Here k is in the reciprocal axes of the conventional cell.", "Without the coupling, neither edge is a threefold level that lies clear of the other bands, so no split-off energy is given."]}, "run_times": {"this_calculation": ["r²SCAN single point, 2 runs (6 atoms): 2 s (72 k-points) and 4 s (384 k-points) on 4 vCPUs (AMD EPYC).", "r²SCAN single point with band energies, 4 runs (6 atoms, 72 k-points): from 2 s (bands at 10 k-points) to 5 s (bands at 51 k-points) on 4 vCPUs, summing to 13 s.", "r²SCAN+SOC single point with band energies (6 atoms, 72 k-points, with a search for the band edges over many further k-points): 20 s on 16 vCPUs (AMD EPYC).", "Together these used 6.6 vCPU-minutes."]}}